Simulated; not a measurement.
{"formula": "HfPt6Cu5", "space_group": "Cmmm", "property": "electric field gradients and quadrupole couplings", "method": {"name": "r²SCAN", "program": "dft", "known_error": "These runs use's own PAW data, which differ from the ground state's."}, "notes": ["The gradients are for atoms at rest. Vzz is the tensor's principal value of largest size. A coupling is the size of eQVzz/h, for the isotope's tabulated quadrupole moment Q (Stone, IAEA, INDC(NDS)-0833, 2021). A site's number counts its element's sites in the structure's order.", "Spin–orbit coupling is left out, which can move the gradients at and beside Hf and Pt. In our tests it moved some heavy elements' by next to nothing, and Bi's in Bi₂Se₃ by over half."], "caution": "Some of these results are doubtful; see the notes after them.", "values": {"sites": {"Hf": {"Vzz_1e21_V_per_m2": -12.3, "asymmetry": 0.39, "isotope": "177Hf", "quadrupole_coupling_size_MHz": 999, "highest_NQR_line_MHz": 211}, "Pt1": {"Vzz_1e21_V_per_m2": 16.1, "asymmetry": 0.43, "Vzz_axis": "along c"}, "Pt2": {"Vzz_1e21_V_per_m2": 13.1, "asymmetry": 0.21, "Vzz_axis": "at 64° to its shortest bond (to Cu)"}, "Cu1": {"Vzz_1e21_V_per_m2": 1.0, "asymmetry": 0.28, "isotope": "63Cu", "quadrupole_coupling_size_MHz": 5.32, "highest_NQR_line_MHz": 2.7}, "Cu2": {"Vzz_1e21_V_per_m2": -1.88, "asymmetry": 0.31, "isotope": "63Cu", "quadrupole_coupling_size_MHz": 10.0, "highest_NQR_line_MHz": 5.08}, "Cu3": {"Vzz_1e21_V_per_m2": -1.42, "asymmetry": 0.53, "isotope": "63Cu", "quadrupole_coupling_size_MHz": 7.57, "highest_NQR_line_MHz": 3.96}}}, "structure": {"cell": {"a": 3.941, "b": 11.783, "c": 7.308}, "sites": [["Hf", "2a", 0, 0, 0], ["Pt", "4l", 0, 0.5, 0.2536], ["Pt", "8n", 0, 0.1687, 0.2571], ["Cu", "2d", 0, 0, 0.5], ["Cu", "4i", 0, 0.3263, 0], ["Cu", "4j", 0, 0.3376, 0.5]], "relaxed_in": "r²SCAN", "starting_structure": "a calculated one from the Alexandria database"}, "ground_state": {"method": "r²SCAN", "program": "dft", "energy_above_hull_meV_per_atom": 32, "magnetic_order": "none"}, "notes_on_the_results": {"notes": ["By Löwdin's projections in the DFT code, Pt1's d orbitals hold 9.08 electrons, and dxy + dx²−y² − (dxz + dyz)/2 − dz² is −0.04, with z along the axis of Vzz; Pt2's d orbitals hold 9.12 electrons, and dxy + dx²−y² − (dxz + dyz)/2 − dz² is −0.04, with z along the axis of Vzz. These counts move charge from anions to cations, so they compare only between sites with like neighbours, and to about 0.03 electron. A positive imbalance makes Vzz more positive, but uneven p orbitals, which aren't counted, often outweigh it.", "The gradient at Pt1 and Pt2 is what is left of large parts that cancel.", "At Hf, Cu1, Cu2 and Cu3, a coarser mesh of k-points may change the gradient by up to a quarter, or by 0.04 × 10²¹ V/m² where it is small.", "We haven't compared a gradient at Pt1 and Pt2 with measurement, so the known error doesn't cover it."]}, "run_times": {"this_property": ["r²SCAN single point with electric field gradients (12 atoms, 1,152 k-points): 5.0 min on 4 vCPUs (Intel Xeon).", "r²SCAN single point with electric field gradients on a coarser k-mesh as a check (12 atoms, 540 k-points): 59 s on 4 vCPUs (Intel Xeon).", "r²SCAN single point (12 atoms, 540 k-points): 15 s on 16 vCPUs (AMD EPYC).", "Together these used 28 vCPU-minutes."]}}